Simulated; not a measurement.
{"formula": "Sr2ZnGa2", "space_group": "C2/m", "property": "orbital make-up of the electronic states", "method": {"name": "r²SCAN, with Löwdin's projections of the states", "program": "our DFT code", "known_error": "In our tests on 61 crystals, our DFT code and VASP agreed within 0.05 eV on a centre and 1 point on a share nine times in ten, but another choice of orbitals often changes a share by 10 to 60% of itself, and typically moves a centre by 0.1 eV, or by 0.3 for an early metal's d and 0.7 for a metal's p."}, "notes": ["Our DFT code projects the states on free atoms' orbitals, made orthogonal by Löwdin's method, and our own script averages over energy, so counts and shares are approximate.", "A shell's centre is the mean energy of the middle 80% of its filled states, over all its element's atoms, and its marks are the means around their 10% and 90% points. Its count includes its share of the bonds, so a formally empty shell has one too.", "In our tests against measurement (in arXiv:1505.05245 and arXiv:2007.11150), r²SCAN put the d states of Zn and Cd 1.6 to 3.2 eV too high.", "Energies are from the Fermi level, and states are counted down to −17 eV. A shell may have gaps between its marks, so its centre is a mean and needn't be a level. Weight in a distant band can pull a mark far out, and the centre too.", "Densities of states are of both spins, and are converged to about 5%, except beside narrow peaks and in dips. Those at the Fermi level are averaged over about 0.1 eV, so beside a steep edge they take in its tail.", "The rest of the states lies in shells that aren't named, such as most elements' outer s, or in no orbital, as between the atoms. Most metals' empty p shells aren't projected on, so their neighbours' counts and shares take in part of that weight.", "The empty d shell of Sr is projected on for the shares, and not for the counts.", "The d shell of Sr is wide enough to take in part of the neighbours' states, so its weight at the Fermi level can be too high."], "values": {"filled_shells": {"Zn 3d": {"electrons_per_atom": 10.0, "centre_eV": -7.31, "lower_mark_eV": -7.5, "upper_mark_eV": -7.1}, "Ga 4s": {"electrons_per_atom": 1.5, "centre_eV": -6.02, "lower_mark_eV": -7.8, "upper_mark_eV": -2.6}, "Ga 4p": {"electrons_per_atom": 3.1, "centre_eV": -1.69, "lower_mark_eV": -5.0, "upper_mark_eV": -0.3}}, "states_at_the_fermi_level_per_eV_per_atom": 0.58, "mean_states_per_eV_per_atom_in_ranges_from_the_fermi_level": {"−1.5 to 0 eV": 0.6, "−0.3 to 0 eV": 0.51, "0 to 0.3 eV": 0.69, "0 to 1.5 eV": 0.47}, "shares_at_the_fermi_level_percent": {"Ga 4p": 50, "Sr 4d": 38, "Ga 4s": 2, "the rest": 10}, "states_at_the_fermi_level_per_eV_per_atom_of_its_element": {"Sr 4d": 0.55, "Zn 3d": 0.011, "Ga 4s": 0.023, "Ga 4p": 0.72}}, "structure": {"cell": {"a": 10.971, "b": 4.766, "c": 11.344, "beta": 117.68}, "sites": [["Sr", "4i", 0.0884, 0, 0.3868], ["Sr", "4i", 0.3126, 0, 0.8359], ["Zn", "4i", 0.3758, 0, 0.1492], ["Ga", "4i", 0.0813, 0, 0.9435], ["Ga", "4i", 0.391, 0, 0.3904]], "relaxed_in": "r²SCAN", "starting_structure": "a calculated one from the Alexandria database"}, "ground_state": {"method": "r²SCAN", "program": "our DFT code", "energy_above_hull_meV_per_atom": 31, "magnetic_order": "none"}, "notes_on_the_results": {"notes": ["Within 1.5 eV of the Fermi level the density of states, per eV and atom and averaged over about 0.1 eV, is highest (0.82) at +1.25 eV. Within 1.5 eV of the Fermi level it is lowest (0.17) at +0.85 eV."]}, "run_times": {"this_property": ["Our DFT code, r²SCAN single point with density of states, 2 runs (10 atoms, 8×8×8 k-mesh, 16×16×16 k-mesh for the density of states): 2.0 to 2.1 min each on 16 vCPUs (AMD EPYC).", "Of these, the runs added for the analysis of the shells (methods run: r²SCAN) used 33 vCPU-minutes.", "Of these, the runs added for the analysis of the Fermi level (methods run: r²SCAN) used 33 vCPU-minutes.", "A calculation may also rest on runs that weren't added for it."]}}